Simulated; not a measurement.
{"material": "amorphous HfSnO₄ on GaN", "family": "amorphous insulators on GaN and silicon carbide", "design": {"channel": "GaN", "host": "Hf", "guest": "Sn", "share": 0.5, "nitrogen": 0}, "what": "one periodic stack of amorphous HfSnO₄ and GaN(0001), with two interfaces", "formula": "Ga120Hf18Sn18H18N120O81", "method": "Quenched from the melt with the learned potential PET-MAD, and partly relaxed in r²SCAN with the channel's inner planes held. The barriers use this stack's line-up, HSE06 edges for the channel, and dielectric-dependent PBE0 edges for the vibrating glass. The channel is two mirrored halves, whose backs are capped with hydrogen and face each other across a gap.", "check_against_measurements": {"summary": "Barriers for holes were compared with 18 photoemission values from three groups, mostly of simple oxides on GaN. A change of insulator within one group's values was 0.63 eV off, against 1.03 eV for predicting no change, but among the metal oxides alone it was hardly better than predicting no change. Barriers for electrons failed the same check (1.6 eV off, no better than no change), and oxynitrides, the interface's own dipole and the other properties are unchecked.", "properties": {"barrier for holes": {"bar": "missed, with an error in a change of 0.63 eV, where 0.5 was allowed and predicting no change gives 1.03", "least_change_taken_as_resolved": "0.65 eV"}}, "failed": {"barrier for electrons": "an error in a change of 1.63 eV, against a bar of 0.50 and 1.60 for predicting no change"}}, "known_limit": "Against 12 measured cases on GaN and SiC, ten of this method's conduction edges were within about 0.8 eV, as often high as low. MgO's was about 3 eV too low, and that of an oxide of Al and Ti 1.5 eV too high. So a change in the barrier for electrons between insulators was no better than predicting none.", "caveats": ["By our own rule, a cell is partly crystallised if its cations' strongest Bragg peak is over half a perfect crystal's. Glassy ones have 0.15 to 0.4 of it, and some lie between.", "The hybrid's gaps of these glasses can miss those of real films by about 2 eV either way. Silica's is 9.9 eV against a measured 8.9 (Afanas'ev and Stesmans, 2000), and MgO's barriers on GaN are 2.3 eV for holes and 0.1 for electrons, against a measured 1.2 and 2.8 (Supardan and colleagues, 2019)."], "against_photoemission": "This very pair wasn't compared. In the check's HfO₂ on GaN, the barrier for holes is 0.31 eV above the median of 2 series of measurements (whose values span 1.3 eV). This design may miss by another amount.", "quench_ps": 14.1, "partly_crystallised": false, "strongest_bragg_peak_of_the_cations": 0.25, "barriers_ev": {"electrons": -0.118, "holes": 1.306}, "r2scan_gap_at_one_k_point_ev": 1.981, "largest_force_left_ev_angstrom": 0.065, "structure_from_learned_potential": {"lattice_angstrom": [[9.567, 5.524, 0.0], [-9.567, 5.524, 0.0], [0.0, 0.0, 45.22]], "sites_fractional": [["Ga", 0.0017, 0.503, 0.6209], ["Ga", 0.1679, 0.8323, 0.621], ["Ga", 0.0068, 0.0032, 0.6202], ["Ga", 0.1732, 0.3374, 0.6198], ["Ga", 0.3336, 0.6684, 0.6209], ["Ga", 0.3393, 0.1712, 0.6215], ["Ga", 0.5075, 0.5066, 0.62], ["Ga", 0.6704, 0.8398, 0.6217], ["Ga", 0.5051, 0.0076, 0.622], ["Ga", 0.6727, 0.3397, 0.621], ["Ga", 0.8369, 0.6747, 0.6183], ["Ga", 0.84, 0.1705, 0.6216], ["N", 0.1696, 0.6684, 0.6058], ["N", 0.3363, 0.0021, 0.6077], ["N", 0.1729, 0.1705, 0.6061], ["N", 0.3395, 0.5053, 0.6063], ["N", 0.502, 0.8382, 0.608], ["N", 0.5035, 0.338, 0.6066], ["N", 0.6685, 0.6738, 0.6056], ["N", 0.8381, 0.0016, 0.6068], ["N", 0.6724, 0.1712, 0.6067], ["N", 0.8368, 0.5064, 0.6062], ["N", 0.0066, 0.8379, 0.6051], ["N", 0.0052, 0.3366, 0.6068], ["Ga", 0.1669, 0.6668, 0.5632], ["Ga", 0.3336, 0.0, 0.5639], ["Ga", 0.1677, 0.167, 0.5632], ["Ga", 0.3342, 0.5008, 0.5632], ["Ga", 0.5002, 0.834, 0.564], ["Ga", 0.5003, 0.3338, 0.5634], ["Ga", 0.6666, 0.6678, 0.5628], ["Ga", 0.8339, 1.0, 0.5636], ["Ga", 0.6675, 0.1672, 0.5636], ["Ga", 0.8338, 0.5005, 0.5632], ["Ga", 0.0014, 0.8342, 0.5627], ["Ga", 0.0005, 0.3336, 0.5635], ["N", 0.0, 0.5, 0.5489], ["N", 0.1667, 0.8333, 0.5489], ["N", 0.0, 0.0, 0.5489], ["N", 0.1667, 0.3333, 0.5489], ["N", 0.3333, 0.6667, 0.5489], ["N", 0.3333, 0.1667, 0.5489], ["N", 0.5, 0.5, 0.5489], ["N", 0.6667, 0.8333, 0.5489], ["N", 0.5, 0.0, 0.5489], ["N", 0.6667, 0.3333, 0.5489], ["N", 0.8333, 0.6667, 0.5489], ["N", 0.8333, 0.1667, 0.5489], ["Ga", 0.0, 0.5, 0.5056], ["Ga", 0.1667, 0.8333, 0.5056], ["Ga", 0.0, 0.0, 0.5056], ["Ga", 0.1667, 0.3333, 0.5056], ["Ga", 0.3333, 0.6667, 0.5056], ["Ga", 0.3333, 0.1667, 0.5056], ["Ga", 0.5, 0.5, 0.5056], ["Ga", 0.6667, 0.8333, 0.5056], ["Ga", 0.5, 0.0, 0.5056], ["Ga", 0.6667, 0.3333, 0.5056], ["Ga", 0.8333, 0.6667, 0.5056], ["Ga", 0.8333, 0.1667, 0.5056], ["N", 0.1667, 0.6667, 0.4914], ["N", 0.3333, 1.0, 0.4914], ["N", 0.1667, 0.1667, 0.4914], ["N", 0.3333, 0.5, 0.4914], ["N", 0.5, 0.8333, 0.4914], ["N", 0.5, 0.3333, 0.4914], ["N", 0.6667, 0.6667, 0.4914], ["N", 0.8333, 1.0, 0.4914], ["N", 0.6667, 0.1667, 0.4914], ["N", 0.8333, 0.5, 0.4914], ["N", 0.0, 0.8333, 0.4914], ["N", 1.0, 0.3333, 0.4914], ["Ga", 0.1667, 0.6667, 0.4482], ["Ga", 0.3333, 1.0, 0.4482], ["Ga", 0.1667, 0.1667, 0.4482], ["Ga", 0.3333, 0.5, 0.4482], ["Ga", 0.5, 0.8333, 0.4482], ["Ga", 0.5, 0.3333, 0.4482], ["Ga", 0.6667, 0.6667, 0.4482], ["Ga", 0.8333, 1.0, 0.4482], ["Ga", 0.6667, 0.1667, 0.4482], ["Ga", 0.8333, 0.5, 0.4482], ["Ga", 0.0, 0.8333, 0.4482], ["Ga", 1.0, 0.3333, 0.4482], ["N", 0.0, 0.5, 0.434], ["N", 0.1667, 0.8333, 0.434], ["N", 0.0, 0.0, 0.434], ["N", 0.1667, 0.3333, 0.434], ["N", 0.3333, 0.6667, 0.434], ["N", 0.3333, 0.1667, 0.434], ["N", 0.5, 0.5, 0.434], ["N", 0.6667, 0.8333, 0.434], ["N", 0.5, 0.0, 0.434], ["N", 0.6667, 0.3333, 0.434], ["N", 0.8333, 0.6667, 0.434], ["N", 0.8333, 0.1667, 0.434], ["Ga", 0.0, 0.5, 0.3907], ["Ga", 0.1667, 0.8333, 0.3907], ["Ga", 0.0, 0.0, 0.3907], ["Ga", 0.1667, 0.3333, 0.3907], ["Ga", 0.3333, 0.6667, 0.3907], ["Ga", 0.3333, 0.1667, 0.3907], ["Ga", 0.5, 0.5, 0.3907], ["Ga", 0.6667, 0.8333, 0.3907], ["Ga", 0.5, 0.0, 0.3907], ["Ga", 0.6667, 0.3333, 0.3907], ["Ga", 0.8333, 0.6667, 0.3907], ["Ga", 0.8333, 0.1667, 0.3907], ["N", 0.1667, 0.6667, 0.3766], ["N", 0.3333, 1.0, 0.3766], ["N", 0.1667, 0.1667, 0.3766], ["N", 0.3333, 0.5, 0.3766], ["N", 0.5, 0.8333, 0.3766], ["N", 0.5, 0.3333, 0.3766], ["N", 0.6667, 0.6667, 0.3766], ["N", 0.8333, 1.0, 0.3766], ["N", 0.6667, 0.1667, 0.3766], ["N", 0.8333, 0.5, 0.3766], ["N", 0.0, 0.8333, 0.3766], ["N", 1.0, 0.3333, 0.3766], ["H", 0.3333, 1.0, 0.354], ["H", 0.1667, 0.1667, 0.354], ["H", 0.3333, 0.5, 0.354], ["H", 0.5, 0.8333, 0.354], ["H", 0.6667, 0.6667, 0.354], ["H", 0.6667, 0.1667, 0.354], ["H", 0.8333, 0.5, 0.354], ["H", 0.0, 0.8333, 0.354], ["H", 1.0, 0.3333, 0.354], ["Ga", 0.0025, 0.5071, 0.999], ["Ga", 0.1668, 0.8354, 0.9975], ["Ga", 0.9981, 0.9977, 0.9989], ["Ga", 0.1636, 0.3323, 0.0007], ["Ga", 0.3301, 0.6669, 0.9999], ["Ga", 0.3358, 0.1673, 0.0008], ["Ga", 0.4935, 0.5001, 0.0013], ["Ga", 0.666, 0.8319, 0.9992], ["Ga", 0.5008, 0.0005, 0.9998], ["Ga", 0.67, 0.3336, 0.0014], ["Ga", 0.8272, 0.6652, 0.9977], ["Ga", 0.8348, 0.17, 0.0023], ["N", 0.1662, 0.6714, 0.014], ["N", 0.3334, 0.9988, 0.014], ["N", 0.1654, 0.1639, 0.0137], ["N", 0.3292, 0.5002, 0.0154], ["N", 0.5002, 0.833, 0.0133], ["N", 0.5013, 0.3358, 0.014], ["N", 0.6637, 0.6662, 0.0139], ["N", 0.8333, 0.9991, 0.0138], ["N", 0.6653, 0.1653, 0.0157], ["N", 0.8338, 0.5044, 0.0137], ["N", 0.9963, 0.8299, 0.0128], ["N", 0.9999, 0.3388, 0.0147], ["Ga", 0.1665, 0.6675, 0.0569], ["Ga", 0.3331, 0.9989, 0.057], ["Ga", 0.1662, 0.166, 0.0571], ["Ga", 0.3327, 0.5003, 0.0577], ["Ga", 0.5002, 0.8332, 0.0569], ["Ga", 0.5003, 0.3337, 0.0574], ["Ga", 0.667, 0.6669, 0.0571], ["Ga", 0.8336, 0.9995, 0.0572], ["Ga", 0.6661, 0.1661, 0.058], ["Ga", 0.8341, 0.5014, 0.0569], ["Ga", 0.9997, 0.8324, 0.0563], ["Ga", 0.0004, 0.3349, 0.0575], ["N", 0.0, 0.5, 0.0716], ["N", 0.1667, 0.8333, 0.0716], ["N", 0.0, 0.0, 0.0716], ["N", 0.1667, 0.3333, 0.0716], ["N", 0.3333, 0.6667, 0.0716], ["N", 0.3333, 0.1667, 0.0716], ["N", 0.5, 0.5, 0.0716], ["N", 0.6667, 0.8333, 0.0716], ["N", 0.5, 0.0, 0.0716], ["N", 0.6667, 0.3333, 0.0716], ["N", 0.8333, 0.6667, 0.0716], ["N", 0.8333, 0.1667, 0.0716], ["Ga", 0.0, 0.5, 0.1149], ["Ga", 0.1667, 0.8333, 0.1149], ["Ga", 0.0, 0.0, 0.1149], ["Ga", 0.1667, 0.3333, 0.1149], ["Ga", 0.3333, 0.6667, 0.1149], ["Ga", 0.3333, 0.1667, 0.1149], ["Ga", 0.5, 0.5, 0.1149], ["Ga", 0.6667, 0.8333, 0.1149], ["Ga", 0.5, 0.0, 0.1149], ["Ga", 0.6667, 0.3333, 0.1149], ["Ga", 0.8333, 0.6667, 0.1149], ["Ga", 0.8333, 0.1667, 0.1149], ["N", 0.1667, 0.6667, 0.129], ["N", 0.3333, 1.0, 0.129], ["N", 0.1667, 0.1667, 0.129], ["N", 0.3333, 0.5, 0.129], ["N", 0.5, 0.8333, 0.129], ["N", 0.5, 0.3333, 0.129], ["N", 0.6667, 0.6667, 0.129], ["N", 0.8333, 1.0, 0.129], ["N", 0.6667, 0.1667, 0.129], ["N", 0.8333, 0.5, 0.129], ["N", 0.0, 0.8333, 0.129], ["N", 1.0, 0.3333, 0.129], ["Ga", 0.1667, 0.6667, 0.1723], ["Ga", 0.3333, 1.0, 0.1723], ["Ga", 0.1667, 0.1667, 0.1723], ["Ga", 0.3333, 0.5, 0.1723], ["Ga", 0.5, 0.8333, 0.1723], ["Ga", 0.5, 0.3333, 0.1723], ["Ga", 0.6667, 0.6667, 0.1723], ["Ga", 0.8333, 1.0, 0.1723], ["Ga", 0.6667, 0.1667, 0.1723], ["Ga", 0.8333, 0.5, 0.1723], ["Ga", 0.0, 0.8333, 0.1723], ["Ga", 1.0, 0.3333, 0.1723], ["N", 0.0, 0.5, 0.1865], ["N", 0.1667, 0.8333, 0.1865], ["N", 0.0, 0.0, 0.1865], ["N", 0.1667, 0.3333, 0.1865], ["N", 0.3333, 0.6667, 0.1865], ["N", 0.3333, 0.1667, 0.1865], ["N", 0.5, 0.5, 0.1865], ["N", 0.6667, 0.8333, 0.1865], ["N", 0.5, 0.0, 0.1865], ["N", 0.6667, 0.3333, 0.1865], ["N", 0.8333, 0.6667, 0.1865], ["N", 0.8333, 0.1667, 0.1865], ["Ga", 0.0, 0.5, 0.2297], ["Ga", 0.1667, 0.8333, 0.2297], ["Ga", 0.0, 0.0, 0.2297], ["Ga", 0.1667, 0.3333, 0.2297], ["Ga", 0.3333, 0.6667, 0.2297], ["Ga", 0.3333, 0.1667, 0.2297], ["Ga", 0.5, 0.5, 0.2297], ["Ga", 0.6667, 0.8333, 0.2297], ["Ga", 0.5, 0.0, 0.2297], ["Ga", 0.6667, 0.3333, 0.2297], ["Ga", 0.8333, 0.6667, 0.2297], ["Ga", 0.8333, 0.1667, 0.2297], ["N", 0.1667, 0.6667, 0.2439], ["N", 0.3333, 1.0, 0.2439], ["N", 0.1667, 0.1667, 0.2439], ["N", 0.3333, 0.5, 0.2439], ["N", 0.5, 0.8333, 0.2439], ["N", 0.5, 0.3333, 0.2439], ["N", 0.6667, 0.6667, 0.2439], ["N", 0.8333, 1.0, 0.2439], ["N", 0.6667, 0.1667, 0.2439], ["N", 0.8333, 0.5, 0.2439], ["N", 0.0, 0.8333, 0.2439], ["N", 1.0, 0.3333, 0.2439], ["H", 0.3333, 1.0, 0.2665], ["H", 0.1667, 0.1667, 0.2665], ["H", 0.3333, 0.5, 0.2665], ["H", 0.5, 0.8333, 0.2665], ["H", 0.6667, 0.6667, 0.2665], ["H", 0.6667, 0.1667, 0.2665], ["H", 0.8333, 0.5, 0.2665], ["H", 0.0, 0.8333, 0.2665], ["H", 1.0, 0.3333, 0.2665], ["O", 0.1422, 0.7982, 0.6613], ["Sn", 0.2679, 0.9235, 0.7274], ["O", 0.9038, 0.1998, 0.756], ["O", 0.2678, 0.9593, 0.8607], ["O", 0.9802, 0.9832, 0.8609], ["O", 0.0399, 0.8527, 0.9083], ["O", 0.6805, 0.1607, 0.9154], ["O", 0.6751, 0.3579, 0.6607], ["O", 0.1407, 0.9984, 0.7117], ["O", 0.407, 0.1256, 0.7211], ["O", 0.4796, 0.7103, 0.7817], ["O", 0.3649, 0.1221, 0.9045], ["O", 0.5177, 0.6661, 0.714], ["Hf", 0.1871, 0.0439, 0.9316], ["O", 0.5391, 0.9416, 0.8632], ["Sn", 0.8574, 0.8339, 0.9286], ["O", 0.5566, 0.4815, 0.7662], ["O", 0.8526, 0.1571, 0.6615], ["Sn", 0.8797, 0.5111, 0.8077], ["O", 0.3527, 0.1575, 0.7771], ["O", 0.4616, 0.5079, 0.961], ["Sn", 0.5908, 0.547, 0.9285], ["O", 0.1427, 0.9719, 0.8141], ["O", 0.6806, 0.8423, 0.9572], ["Sn", 0.6898, 0.0328, 0.6846], ["Sn", 0.3605, 0.5111, 0.6845], ["Hf", 0.1376, 0.6191, 0.6893], ["O", 0.3012, 0.6165, 0.8551], ["O", 0.659, 0.8521, 0.6644], ["O", 0.8643, 0.199, 0.8574], ["O", 0.6755, 0.1678, 0.7126], ["Hf", 0.0602, 0.8607, 0.8583], ["Hf", 0.4312, 0.3122, 0.7454], ["O", 0.2259, 0.3072, 0.7664], ["Hf", 0.3383, 0.4434, 0.8611], ["O", 0.9995, 0.5226, 0.9579], ["O", 0.0146, 0.0167, 0.7716], ["Sn", 0.6008, 0.6096, 0.799], ["O", 0.6051, 0.24, 0.8692], ["Hf", 0.0014, 0.8261, 0.6864], ["O", 0.0974, 0.693, 0.875], ["Sn", 0.278, 0.6122, 0.8078], ["O", 0.3476, 0.345, 0.7089], ["Hf", 0.1324, 0.7083, 0.9227], ["O", 0.6975, 0.5264, 0.8256], ["O", 0.7024, 0.1036, 0.8029], ["O", 0.526, 0.0174, 0.9589], ["Hf", 0.7008, 0.4525, 0.8711], ["O", 0.1671, 0.8504, 0.9568], ["Sn", 0.1906, 0.1631, 0.7968], ["O", 0.8398, 0.1773, 0.9619], ["Sn", 0.3972, 0.1733, 0.8596], ["O", 0.5324, 0.5496, 0.6615], ["O", 0.6007, 0.3847, 0.9145], ["Sn", 0.4915, 0.8001, 0.7434], ["O", 0.139, 0.1572, 0.9077], ["O", 0.3541, 0.8066, 0.7154], ["O", 0.9744, 0.4611, 0.7227], ["O", 0.7712, 0.3574, 0.7728], ["Hf", 0.69, 0.7051, 0.6888], ["O", 0.4885, 0.3884, 0.865], ["O", 0.779, 0.7778, 0.7879], ["O", 0.3575, 0.176, 0.6631], ["Sn", 0.9806, 0.1434, 0.883], ["Hf", 0.2665, 0.495, 0.9362], ["O", 0.7331, 0.67, 0.8989], ["Hf", 0.0953, 0.3793, 0.743], ["O", 0.8331, 0.414, 0.8461], ["O", 0.3118, 0.8057, 0.8179], ["O", 0.0524, 0.0089, 0.6599], ["O", 0.4112, 0.5252, 0.8199], ["Hf", 0.0221, 0.4548, 0.8694], ["O", 0.1527, 0.542, 0.9086], ["Sn", 0.3476, 0.9779, 0.7957], ["O", 0.0025, 0.5057, 0.6608], ["Hf", 0.978, 0.8212, 0.7866], ["O", 0.3228, 0.8279, 0.9101], ["O", 0.6143, 0.3664, 0.7221], ["O", 0.1845, 0.5374, 0.77], ["O", 0.5269, 0.0362, 0.6636], ["Sn", 0.6945, 0.0146, 0.9385], ["Hf", 0.3377, 0.814, 0.8667], ["O", 0.8191, 0.9807, 0.9097], ["O", 0.4791, 0.1188, 0.8242], ["O", 0.8571, 0.8869, 0.707], ["Hf", 0.7016, 0.153, 0.7624], ["O", 0.6914, 0.9626, 0.7331], ["Hf", 0.5271, 0.1882, 0.9334], ["O", 0.0583, 0.1996, 0.7135], ["O", 0.2154, 0.505, 0.7105], ["O", 0.7859, 0.6623, 0.9563], ["O", 0.968, 0.2921, 0.9083], ["O", 0.8348, 0.7318, 0.6567], ["Sn", 0.1903, 0.1725, 0.6855], ["O", 0.1628, 0.3339, 0.9609], ["O", 0.4813, 0.9789, 0.763], ["O", 0.2171, 0.3387, 0.6598], ["Sn", 0.9146, 0.0371, 0.7368], ["O", 0.1852, 0.8698, 0.7675], ["O", 0.086, 0.7415, 0.7146], ["Sn", 0.5439, 0.2156, 0.6874], ["O", 0.309, 0.641, 0.6617], ["O", 0.2688, 0.2352, 0.8376], ["Hf", 0.8205, 0.4943, 0.7341], ["O", 0.8148, 0.6418, 0.7091], ["O", 0.3545, 0.1594, 0.9601], ["Hf", 0.8647, 0.3506, 0.934], ["O", 0.3066, 0.6573, 0.9598], ["O", 0.0028, 0.9806, 0.9577], ["O", 0.065, 0.5152, 0.8229], ["O", 0.8699, 0.4708, 0.8993], ["O", 0.4109, 0.5165, 0.9042], ["O", 0.6871, 0.3237, 0.9613], ["Sn", 0.6674, 0.1236, 0.8449], ["O", 0.1315, 0.3438, 0.8642], ["O", 0.965, 0.7205, 0.8249], ["O", 0.9106, 0.6241, 0.7699]]}, "structure_after_r2scan": {"lattice_angstrom": [[9.567, 5.524, 0.0], [-9.567, 5.524, 0.0], [0.0, 0.0, 45.22]], "sites_fractional": [["Ga", 0.9998, 0.4993, 0.6207], ["Ga", 0.1659, 0.8282, 0.6209], ["Ga", 0.0044, 0.9987, 0.62], ["Ga", 0.1707, 0.3328, 0.6197], ["Ga", 0.3314, 0.6638, 0.6209], ["Ga", 0.3371, 0.1674, 0.6214], ["Ga", 0.5048, 0.5021, 0.6197], ["Ga", 0.6684, 0.8355, 0.6215], ["Ga", 0.5026, 0.0034, 0.6214], ["Ga", 0.6704, 0.3356, 0.621], ["Ga", 0.8347, 0.6708, 0.6181], ["Ga", 0.8375, 0.1667, 0.6215], ["N", 0.1681, 0.6648, 0.6058], ["N", 0.3341, 0.9986, 0.6076], ["N", 0.1707, 0.1663, 0.6061], ["N", 0.3371, 0.5009, 0.6062], ["N", 0.5, 0.8341, 0.608], ["N", 0.5017, 0.3343, 0.6065], ["N", 0.6662, 0.67, 0.6056], ["N", 0.8361, 0.9981, 0.6068], ["N", 0.6703, 0.1678, 0.6066], ["N", 0.8346, 0.5026, 0.6063], ["N", 0.0045, 0.834, 0.6052], ["N", 0.0031, 0.3328, 0.6069], ["Ga", 0.1668, 0.6665, 0.5632], ["Ga", 0.3333, 0.9996, 0.5638], ["Ga", 0.1675, 0.1665, 0.5631], ["Ga", 0.3339, 0.5004, 0.5631], ["Ga", 0.4999, 0.8335, 0.5639], ["Ga", 0.5001, 0.3333, 0.5633], ["Ga", 0.6663, 0.6675, 0.5627], ["Ga", 0.8337, 0.9996, 0.5635], ["Ga", 0.6673, 0.1669, 0.5635], ["Ga", 0.8335, 0.5001, 0.5632], ["Ga", 0.0012, 0.8339, 0.5627], ["Ga", 0.0002, 0.3331, 0.5635], ["N", 0.0, 0.5, 0.5489], ["N", 0.1667, 0.8333, 0.5489], ["N", 0.0, 0.0, 0.5489], ["N", 0.1667, 0.3333, 0.5489], ["N", 0.3333, 0.6667, 0.5489], ["N", 0.3333, 0.1667, 0.5489], ["N", 0.5, 0.5, 0.5489], ["N", 0.6667, 0.8333, 0.5489], ["N", 0.5, 0.0, 0.5489], ["N", 0.6667, 0.3333, 0.5489], ["N", 0.8333, 0.6667, 0.5489], ["N", 0.8333, 0.1667, 0.5489], ["Ga", 0.0, 0.5, 0.5056], ["Ga", 0.1667, 0.8333, 0.5056], ["Ga", 0.0, 0.0, 0.5056], ["Ga", 0.1667, 0.3333, 0.5056], ["Ga", 0.3333, 0.6667, 0.5056], ["Ga", 0.3333, 0.1667, 0.5056], ["Ga", 0.5, 0.5, 0.5056], ["Ga", 0.6667, 0.8333, 0.5056], ["Ga", 0.5, 0.0, 0.5056], ["Ga", 0.6667, 0.3333, 0.5056], ["Ga", 0.8333, 0.6667, 0.5056], ["Ga", 0.8333, 0.1667, 0.5056], ["N", 0.1667, 0.6667, 0.4914], ["N", 0.3333, 1.0, 0.4914], ["N", 0.1667, 0.1667, 0.4914], ["N", 0.3333, 0.5, 0.4914], ["N", 0.5, 0.8333, 0.4914], ["N", 0.5, 0.3333, 0.4914], ["N", 0.6667, 0.6667, 0.4914], ["N", 0.8333, 1.0, 0.4914], ["N", 0.6667, 0.1667, 0.4914], ["N", 0.8333, 0.5, 0.4914], ["N", 0.0, 0.8333, 0.4914], ["N", 1.0, 0.3333, 0.4914], ["Ga", 0.1667, 0.6667, 0.4482], ["Ga", 0.3333, 1.0, 0.4482], ["Ga", 0.1667, 0.1667, 0.4482], ["Ga", 0.3333, 0.5, 0.4482], ["Ga", 0.5, 0.8333, 0.4482], ["Ga", 0.5, 0.3333, 0.4482], ["Ga", 0.6667, 0.6667, 0.4482], ["Ga", 0.8333, 1.0, 0.4482], ["Ga", 0.6667, 0.1667, 0.4482], ["Ga", 0.8333, 0.5, 0.4482], ["Ga", 0.0, 0.8333, 0.4482], ["Ga", 1.0, 0.3333, 0.4482], ["N", 0.0, 0.5, 0.434], ["N", 0.1667, 0.8333, 0.434], ["N", 0.0, 0.0, 0.434], ["N", 0.1667, 0.3333, 0.434], ["N", 0.3333, 0.6667, 0.434], ["N", 0.3333, 0.1667, 0.434], ["N", 0.5, 0.5, 0.434], ["N", 0.6667, 0.8333, 0.434], ["N", 0.5, 0.0, 0.434], ["N", 0.6667, 0.3333, 0.434], ["N", 0.8333, 0.6667, 0.434], ["N", 0.8333, 0.1667, 0.434], ["Ga", 0.0, 0.5, 0.3907], ["Ga", 0.1667, 0.8333, 0.3907], ["Ga", 0.0, 0.0, 0.3907], ["Ga", 0.1667, 0.3333, 0.3907], ["Ga", 0.3333, 0.6667, 0.3907], ["Ga", 0.3333, 0.1667, 0.3907], ["Ga", 0.5, 0.5, 0.3907], ["Ga", 0.6667, 0.8333, 0.3907], ["Ga", 0.5, 0.0, 0.3907], ["Ga", 0.6667, 0.3333, 0.3907], ["Ga", 0.8333, 0.6667, 0.3907], ["Ga", 0.8333, 0.1667, 0.3907], ["N", 0.1667, 0.6667, 0.3766], ["N", 0.3333, 1.0, 0.3766], ["N", 0.1667, 0.1667, 0.3766], ["N", 0.3333, 0.5, 0.3766], ["N", 0.5, 0.8333, 0.3766], ["N", 0.5, 0.3333, 0.3766], ["N", 0.6667, 0.6667, 0.3766], ["N", 0.8333, 1.0, 0.3766], ["N", 0.6667, 0.1667, 0.3766], ["N", 0.8333, 0.5, 0.3766], ["N", 0.0, 0.8333, 0.3766], ["N", 1.0, 0.3333, 0.3766], ["H", 0.3333, 1.0, 0.354], ["H", 0.1667, 0.1667, 0.354], ["H", 0.3333, 0.5, 0.354], ["H", 0.5, 0.8333, 0.354], ["H", 0.6667, 0.6667, 0.354], ["H", 0.6667, 0.1667, 0.354], ["H", 0.8333, 0.5, 0.354], ["H", 0.0, 0.8333, 0.354], ["H", 1.0, 0.3333, 0.354], ["Ga", 0.0003, 0.5057, 0.9989], ["Ga", 0.165, 0.834, 0.9981], ["Ga", 0.9966, 0.9964, 0.9991], ["Ga", 0.1623, 0.3316, 0.0006], ["Ga", 0.3288, 0.6661, 0.0005], ["Ga", 0.3332, 0.1656, 0.0008], ["Ga", 0.4933, 0.4997, 0.0011], ["Ga", 0.6645, 0.8315, 0.9996], ["Ga", 0.4993, 0.9991, 0.0003], ["Ga", 0.6689, 0.3327, 0.001], ["Ga", 0.8255, 0.6638, 0.9978], ["Ga", 0.8344, 0.1698, 0.0016], ["N", 0.1643, 0.6697, 0.0141], ["N", 0.3321, 0.998, 0.0141], ["N", 0.1639, 0.1632, 0.0135], ["N", 0.3286, 0.4991, 0.0152], ["N", 0.499, 0.8321, 0.0136], ["N", 0.5001, 0.3344, 0.0136], ["N", 0.6626, 0.6656, 0.0139], ["N", 0.8325, 0.9995, 0.0137], ["N", 0.6653, 0.1651, 0.0153], ["N", 0.8323, 0.5031, 0.0136], ["N", 0.9947, 0.8288, 0.0129], ["N", 0.9987, 0.3381, 0.0144], ["Ga", 0.166, 0.6672, 0.0571], ["Ga", 0.3329, 0.9989, 0.0572], ["Ga", 0.166, 0.166, 0.0571], ["Ga", 0.3326, 0.5, 0.0577], ["Ga", 0.5, 0.8332, 0.0571], ["Ga", 0.5002, 0.3336, 0.0573], ["Ga", 0.6668, 0.6668, 0.0572], ["Ga", 0.8335, 0.9998, 0.0571], ["Ga", 0.6663, 0.1663, 0.0578], ["Ga", 0.8338, 0.5012, 0.0569], ["Ga", 0.9993, 0.8322, 0.0565], ["Ga", 0.0001, 0.3348, 0.0574], ["N", 0.0, 0.5, 0.0716], ["N", 0.1667, 0.8333, 0.0716], ["N", 0.0, 0.0, 0.0716], ["N", 0.1667, 0.3333, 0.0716], ["N", 0.3333, 0.6667, 0.0716], ["N", 0.3333, 0.1667, 0.0716], ["N", 0.5, 0.5, 0.0716], ["N", 0.6667, 0.8333, 0.0716], ["N", 0.5, 0.0, 0.0716], ["N", 0.6667, 0.3333, 0.0716], ["N", 0.8333, 0.6667, 0.0716], ["N", 0.8333, 0.1667, 0.0716], ["Ga", 0.0, 0.5, 0.1149], ["Ga", 0.1667, 0.8333, 0.1149], ["Ga", 0.0, 0.0, 0.1149], ["Ga", 0.1667, 0.3333, 0.1149], ["Ga", 0.3333, 0.6667, 0.1149], ["Ga", 0.3333, 0.1667, 0.1149], ["Ga", 0.5, 0.5, 0.1149], ["Ga", 0.6667, 0.8333, 0.1149], ["Ga", 0.5, 0.0, 0.1149], ["Ga", 0.6667, 0.3333, 0.1149], ["Ga", 0.8333, 0.6667, 0.1149], ["Ga", 0.8333, 0.1667, 0.1149], ["N", 0.1667, 0.6667, 0.129], ["N", 0.3333, 1.0, 0.129], ["N", 0.1667, 0.1667, 0.129], ["N", 0.3333, 0.5, 0.129], ["N", 0.5, 0.8333, 0.129], ["N", 0.5, 0.3333, 0.129], ["N", 0.6667, 0.6667, 0.129], ["N", 0.8333, 1.0, 0.129], ["N", 0.6667, 0.1667, 0.129], ["N", 0.8333, 0.5, 0.129], ["N", 0.0, 0.8333, 0.129], ["N", 1.0, 0.3333, 0.129], ["Ga", 0.1667, 0.6667, 0.1723], ["Ga", 0.3333, 1.0, 0.1723], ["Ga", 0.1667, 0.1667, 0.1723], ["Ga", 0.3333, 0.5, 0.1723], ["Ga", 0.5, 0.8333, 0.1723], ["Ga", 0.5, 0.3333, 0.1723], ["Ga", 0.6667, 0.6667, 0.1723], ["Ga", 0.8333, 1.0, 0.1723], ["Ga", 0.6667, 0.1667, 0.1723], ["Ga", 0.8333, 0.5, 0.1723], ["Ga", 0.0, 0.8333, 0.1723], ["Ga", 1.0, 0.3333, 0.1723], ["N", 0.0, 0.5, 0.1865], ["N", 0.1667, 0.8333, 0.1865], ["N", 0.0, 0.0, 0.1865], ["N", 0.1667, 0.3333, 0.1865], ["N", 0.3333, 0.6667, 0.1865], ["N", 0.3333, 0.1667, 0.1865], ["N", 0.5, 0.5, 0.1865], ["N", 0.6667, 0.8333, 0.1865], ["N", 0.5, 0.0, 0.1865], ["N", 0.6667, 0.3333, 0.1865], ["N", 0.8333, 0.6667, 0.1865], ["N", 0.8333, 0.1667, 0.1865], ["Ga", 0.0, 0.5, 0.2297], ["Ga", 0.1667, 0.8333, 0.2297], ["Ga", 0.0, 0.0, 0.2297], ["Ga", 0.1667, 0.3333, 0.2297], ["Ga", 0.3333, 0.6667, 0.2297], ["Ga", 0.3333, 0.1667, 0.2297], ["Ga", 0.5, 0.5, 0.2297], ["Ga", 0.6667, 0.8333, 0.2297], ["Ga", 0.5, 0.0, 0.2297], ["Ga", 0.6667, 0.3333, 0.2297], ["Ga", 0.8333, 0.6667, 0.2297], ["Ga", 0.8333, 0.1667, 0.2297], ["N", 0.1667, 0.6667, 0.2439], ["N", 0.3333, 1.0, 0.2439], ["N", 0.1667, 0.1667, 0.2439], ["N", 0.3333, 0.5, 0.2439], ["N", 0.5, 0.8333, 0.2439], ["N", 0.5, 0.3333, 0.2439], ["N", 0.6667, 0.6667, 0.2439], ["N", 0.8333, 1.0, 0.2439], ["N", 0.6667, 0.1667, 0.2439], ["N", 0.8333, 0.5, 0.2439], ["N", 0.0, 0.8333, 0.2439], ["N", 1.0, 0.3333, 0.2439], ["H", 0.3333, 1.0, 0.2665], ["H", 0.1667, 0.1667, 0.2665], ["H", 0.3333, 0.5, 0.2665], ["H", 0.5, 0.8333, 0.2665], ["H", 0.6667, 0.6667, 0.2665], ["H", 0.6667, 0.1667, 0.2665], ["H", 0.8333, 0.5, 0.2665], ["H", 0.0, 0.8333, 0.2665], ["H", 1.0, 0.3333, 0.2665], ["O", 0.1381, 0.7903, 0.6611], ["Sn", 0.262, 0.9092, 0.7278], ["O", 0.8915, 0.1823, 0.756], ["O", 0.2583, 0.9421, 0.8613], ["O", 0.9746, 0.9648, 0.8616], ["O", 0.0337, 0.8409, 0.909], ["O", 0.6711, 0.1553, 0.9155], ["O", 0.6688, 0.3469, 0.6608], ["O", 0.1366, 0.9863, 0.7114], ["O", 0.4, 0.1113, 0.7209], ["O", 0.4687, 0.6931, 0.781], ["O", 0.3582, 0.1119, 0.9042], ["O", 0.509, 0.6512, 0.7136], ["Hf", 0.1787, 0.037, 0.9308], ["O", 0.5253, 0.9178, 0.8639], ["Sn", 0.8505, 0.8299, 0.9292], ["O", 0.5411, 0.4608, 0.7673], ["O", 0.8456, 0.1494, 0.6614], ["Sn", 0.8706, 0.4896, 0.8077], ["O", 0.3373, 0.1364, 0.7767], ["O", 0.4618, 0.5029, 0.9605], ["Sn", 0.5893, 0.5387, 0.9276], ["O", 0.1313, 0.9525, 0.8142], ["O", 0.6794, 0.8425, 0.9577], ["Sn", 0.6829, 0.0217, 0.684], ["Sn", 0.3539, 0.4981, 0.6843], ["Hf", 0.1333, 0.6081, 0.6893], ["O", 0.2757, 0.5909, 0.856], ["O", 0.6559, 0.8427, 0.6643], ["O", 0.8416, 0.1319, 0.85], ["O", 0.6676, 0.1548, 0.7121], ["Hf", 0.0502, 0.8418, 0.8587], ["Hf", 0.4189, 0.2936, 0.7456], ["O", 0.2113, 0.2864, 0.7664], ["Hf", 0.3276, 0.422, 0.8612], ["O", 0.9932, 0.519, 0.9577], ["O", 0.001, 0.9952, 0.7715], ["Sn", 0.5924, 0.59, 0.7998], ["O", 0.5984, 0.2179, 0.8672], ["Hf", 0.9965, 0.8145, 0.6863], ["O", 0.0918, 0.6787, 0.8755], ["Sn", 0.271, 0.5976, 0.8073], ["O", 0.3391, 0.3317, 0.7091], ["Hf", 0.1232, 0.6976, 0.9247], ["O", 0.69, 0.5004, 0.8252], ["O", 0.6717, 0.0709, 0.8006], ["O", 0.5224, 0.0138, 0.9594], ["Hf", 0.6933, 0.426, 0.8698], ["O", 0.1621, 0.8431, 0.9573], ["Sn", 0.176, 0.1425, 0.7968], ["O", 0.8392, 0.1778, 0.9607], ["Sn", 0.3886, 0.1547, 0.859], ["O", 0.5262, 0.5386, 0.6613], ["O", 0.5941, 0.3743, 0.9132], ["Sn", 0.4788, 0.7812, 0.7427], ["O", 0.1267, 0.1473, 0.9068], ["O", 0.3426, 0.7887, 0.7144], ["O", 0.9657, 0.4458, 0.723], ["O", 0.7607, 0.3383, 0.7726], ["Hf", 0.6842, 0.6917, 0.6887], ["O", 0.4795, 0.368, 0.8639], ["O", 0.7674, 0.7574, 0.789], ["O", 0.3524, 0.1681, 0.663], ["Sn", 0.9672, 0.1279, 0.8807], ["Hf", 0.2708, 0.4937, 0.9369], ["O", 0.7238, 0.676, 0.8996], ["Hf", 0.0848, 0.3634, 0.7425], ["O", 0.8344, 0.3922, 0.8467], ["O", 0.3035, 0.7883, 0.8181], ["O", 0.0447, 0.9986, 0.6599], ["O", 0.4097, 0.5205, 0.8219], ["Hf", 0.032, 0.458, 0.8692], ["O", 0.1414, 0.525, 0.9108], ["Sn", 0.3334, 0.9572, 0.7954], ["O", 0.9976, 0.4984, 0.6606], ["Hf", 0.9667, 0.8006, 0.7871], ["O", 0.3134, 0.81, 0.9107], ["O", 0.6046, 0.3523, 0.7223], ["O", 0.1803, 0.522, 0.7693], ["O", 0.5211, 0.0265, 0.6632], ["Sn", 0.6904, 0.0117, 0.9384], ["Hf", 0.3247, 0.795, 0.8675], ["O", 0.815, 0.9779, 0.9102], ["O", 0.4643, 0.0969, 0.8237], ["O", 0.85, 0.8715, 0.7079], ["Hf", 0.6879, 0.1345, 0.761], ["O", 0.6793, 0.9463, 0.7328], ["Hf", 0.5185, 0.1812, 0.9342], ["O", 0.048, 0.1832, 0.7134], ["O", 0.2054, 0.488, 0.71], ["O", 0.7824, 0.6575, 0.9564], ["O", 0.94, 0.2821, 0.9009], ["O", 0.8289, 0.7216, 0.6568], ["Sn", 0.1829, 0.1606, 0.6854], ["O", 0.1596, 0.332, 0.9606], ["O", 0.4595, 0.9569, 0.7609], ["O", 0.211, 0.3278, 0.6597], ["Sn", 0.9047, 0.022, 0.7371], ["O", 0.1715, 0.849, 0.7673], ["O", 0.0791, 0.7287, 0.7146], ["Sn", 0.5361, 0.2041, 0.6871], ["O", 0.304, 0.6296, 0.6616], ["O", 0.2602, 0.2182, 0.8369], ["Hf", 0.8116, 0.4788, 0.7338], ["O", 0.8081, 0.6267, 0.7088], ["O", 0.3454, 0.1528, 0.9599], ["Hf", 0.8594, 0.3479, 0.9323], ["O", 0.3052, 0.6536, 0.9604], ["O", 0.999, 0.9759, 0.9578], ["O", 0.0594, 0.5036, 0.8214], ["O", 0.8633, 0.4734, 0.8993], ["O", 0.405, 0.5024, 0.9035], ["O", 0.6825, 0.3229, 0.9606], ["Sn", 0.6525, 0.0918, 0.8434], ["O", 0.1196, 0.326, 0.8623], ["O", 0.9551, 0.7005, 0.8252], ["O", 0.8991, 0.6048, 0.7701]]}, "definitions": "The barrier for holes is the channel's valence edge less the insulator's, and that for electrons is the insulator's conduction edge less the channel's. By our own rule, the glass's valence edge passes over one filled level for every 20 anions, which in oxides usually puts it 0.2 to 0.7 eV under the highest, and with nitrogen can put it further. Its conduction edge passes over up to as many empty levels that are spread over fewer than ten atoms.", "run_times": ["r²SCAN and HSE06 on the channel's crystal (4 atoms): 11 s on 16 vCPUs (Intel Xeon).", "melt, quench and vibrations of the glass with PET-MAD, 6 runs (102 atoms): 1,471 to 1,591 s each on 4 vCPUs (AMD EPYC).", "r²SCAN relaxation of the glass in the DFT code, 6 runs (102 atoms): 178 to 935 s each on 16 vCPUs (AMD EPYC, Intel Xeon).", "levels of the glass in the DFT code, once with HSE06 and twice with dielectric-dependent PBE0, 6 runs (102 atoms): 383 to 2,407 s each on 16 vCPUs (AMD EPYC, Intel Xeon).", "melt and quench of the insulator on the channel with PET-MAD, 10 runs (285 atoms): 1,257 to 2,180 s each on 16 vCPUs (AMD EPYC).", "r²SCAN relaxation of the stack in the DFT code, 10 runs (375 atoms): 506 to 1,375 s each on 16 vCPUs (AMD EPYC, Intel Xeon)."]}